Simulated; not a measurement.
{"formula": "CoAsTe", "space_group": "P2_13", "property": "refractive index and optical absorption", "method": {"name": "r²SCAN by independent particles, moved to HSE06's gap, without excitons, local fields, phonons or spin–orbit coupling", "program": "dft", "known_error": "In our tests on 54 crystals with direct gaps over 1.2 eV, it missed the refractive index measured below the gap by 3% on average, while Abbe numbers were about a quarter too high, and absorption near the edge was often only half the measured."}, "notes": ["If p, d or f levels of Te form a band edge, spin–orbit coupling mixes them, which can brighten a weak or forbidden transition, though not one that parity forbids.", "The onsets share the error of HSE06's gap. In our tests on eight compounds of Cr, Fe, Co or Ni without moments, HSE06's gap was always wider than the measured one, by 0.5 to 2.3 eV, about as much as it lay above plain r²SCAN's.", "Coordinates of k are in the reciprocal axes of the conventional cell."], "caution": "Some of these results are doubtful; see the notes after them.", "structure": {"cell": {"a": 5.989}, "sites": [["Co", "4a", 0.2605, 0.2605, 0.2605], ["As", "4a", 0.8757, 0.8757, 0.8757], ["Te", "4a", 0.6237, 0.6237, 0.6237]], "relaxed_in": "r²SCAN", "starting_structure": "a calculated one from the Alexandria database"}, "values": {"refractive_index_at_long_wavelengths": 4.62, "electronic_permittivity": 21.4, "refractive_index_at_589_nm": 5.83, "abbe_number": null, "onset_of_direct_absorption_at_1_per_μm_eV": 1.2, "onset_above_band_gap_eV": 0.16, "onset_of_direct_absorption_at_10_per_μm_eV": 1.59, "direct_absorption_at_589_nm_per_μm": 45, "efficiency_of_an_ideal_solar_cell_0.5_μm_thick_by_direct_absorption_percent": 27.2}, "ground_state": {"method": "r²SCAN", "program": "dft", "energy_above_hull_meV_per_atom": 33, "magnetic_order": "none"}, "notes_on_the_results": {"notes": ["Every transition is moved up by 0.44 eV, which makes the least direct gap 1.17 eV, as in HSE06. The band gap in HSE06 is 1.03 eV, and without phonons nothing is absorbed between the two.", "The transition across r²SCAN's least direct gap, at a point near k = (0.22, 0, 0.04), is weak: its Kane energy 2|p|²/m is 0.12 eV, as a mean over polarisations. The first transition at that point whose mean Kane energy is 1 eV or more lies 2.18 eV higher.", "Up to 8 eV, the mean ε₂, smoothed by 0.1 eV, has peaks of 29 at 2.6 eV and 28 at 3.6 eV.", "Light of 589 nm lies above the direct gap, so the index there is the real part of a complex one, which we haven't tested and which can change fast with the wavelength. The index doesn't rise from 656 nm to 486, where it is 6.20 and 5.21, so it has no Abbe number.", "Sunlight (AM1.5G) offers 46.5 mA/cm² above the band gap of 1.03 eV, of which a film 500 nm thick on a mirror, with no reflection at its front, absorbs 40.0 by direct transitions. With only the radiative loss of a perfect absorber with that gap, a film's efficiency would be 27.2%.", "Spin–orbit coupling, which is left out, narrows the band gap by 0.05 eV, but hardly changes the least direct one.", "If this gap lies between the filled and the empty d levels of Co, HSE06 may overstate it, since in pyrite it sets such levels over 1 eV farther apart than GW does (Zhang and Jiang, 2021, Front. Chem. 9, 747972). The onsets would then be too high, and the index too low.", "The remaining notes are on the crystal's structure and ground state.", "Another structure of this formula, one built by analogy with a form of CoAsSe, in space group Pbca, lies 33 meV per atom below the crystal.", "Without spin–orbit coupling, a narrow gap in r²SCAN of a compound of Sb, Te, Hg or Tl can be too wide as well as too narrow."]}, "run_times": {"this_property": ["HSE06 single point with band energies (12 atoms, 5×5×5 k-mesh, bands at 8 k-points): 1.9 min on 16 vCPUs (Intel Xeon).", "HSE06 single point (12 atoms, 5×5×5 k-mesh): 59 s on 16 vCPUs (Intel Xeon).", "r²SCAN single point with independent-particle optics (12 atoms, 250 k-points, 159 bands, k·p interpolation between the k-points): 79 s on 4 vCPUs (Intel Xeon).", "r²SCAN single point with independent-particle optics (12 atoms, 250 k-points, 1 k-point for the optics, 37 empty bands): 43 s on 4 vCPUs (Intel Xeon).", "Together these used 54 vCPU-minutes."]}}